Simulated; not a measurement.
{"formula": "CeAu4Cd2", "space_group": "I4/mmm", "property": "magnetic moments under pressure", "method": {"name": "r²SCAN, from cells of slightly less and more volume with the shape and atoms relaxed, at 0 K", "program": "dft", "known_error": "In our tests of r²SCAN on three strongly magnetic metals, the net moment's fall with pressure was within 12% of the measured one in two of them, but three times too small in YFe₂, and in 29 crystals whose d ln m/d ln V was 1 or more, another meta-GGA found no magnetic order in half, and typically differed by a factor of two in the rest."}, "notes": ["The values leave out spin–orbit coupling.", "The remaining notes are on the crystal's structure and ground state.", "r²SCAN leaves the 4f electron of trivalent Ce at the Fermi level, which can make an insulator a metal. A partly filled 4f shell has several states in r²SCAN, and a calculation can end in one that is up to 0.1 eV per atom above the lowest.", "r²SCAN can give a metal moments that are too large, or that the real one lacks, and can choose the wrong order."], "caution": "Some of these results are doubtful; see the notes after them.", "values": {"log_moment_slope_with_log_volume": 0.38, "hydrostatic_bulk_modulus_GPa": 103}, "structure": {"cell": {"a": 7.178, "c": 5.58}, "sites": [["Ce", "2a", 0, 0, 0], ["Au", "8h", 0.3043, 0.3043, 0], ["Cd", "4d", 0, 0.5, 0.25]], "relaxed_in": "r²SCAN", "starting_structure": "a calculated one from the Open Quantum Materials Database"}, "ground_state": {"method": "r²SCAN", "program": "dft", "energy_above_hull_meV_per_atom": 0, "magnetic_order": "antiferromagnetic"}, "notes_on_the_results": {"notes": ["With 2% less and more volume (steps of 0.02 in ln V), and the shape and atoms relaxed, in the same magnetic order, the pressure changes by +2.18 and −1.95 GPa, which is a bulk modulus of 103 GPa. Each 1% of volume changes a by 0.30% and c by 0.39%.", "The integral of the spin density's size, which is 0.16 μB per atom, changes by −0.89% when squeezed and by +0.63% when stretched, so d ln m/d ln V is 0.38.", "Its elastic constants didn't settle whether the structure is mechanically stable, and these results are for it with its symmetry kept."]}, "run_times": {"this_property": ["r²SCAN relaxation in a fixed cell, with its SCF unconverged, 9 runs (14 atoms, 324 k-points, spin-polarised): 6.1 to 9.4 min each on 16 vCPUs (AMD EPYC), summing to 70 min.", "r²SCAN relaxation in a fixed cell, 9 runs (14 atoms, 324 k-points, spin-polarised): from 23 min (3 steps) to 31 min (4 steps) on 32 vCPUs (AMD EPYC), summing to 4.0 h.", "Together these used 147 vCPU-hours."]}}